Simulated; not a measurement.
{"formula": "LaYS2F2", "space_group": "P4mm", "property": "Pockels effect", "method": {"name": "r²SCAN perturbation theory for χ⁽²⁾, the Raman tensors, the Born charges and the vibrations at Γ, in a clamped cell at 0 K and at low optical frequency", "program": "The DFT code, with our own scripts for combining those by Veithen, Gonze and Ghosez's formula", "known_error": "In our tests on ten bulk crystals with gaps over 1.5 eV in r²SCAN, a main entry was typically 16% from the measured one and 0.6 to 1.3 times it, but three or four times off against films of AlN and GaN, and other entries were rougher."}, "notes": ["r is in Voigt's notation, with x, y and z along a, b and c. Symmetry gives the entries that aren't listed, and all change sign in the inverted crystal.", "Each largest value is over all polarisations of the light and directions of the field. The field's sense, which isn't given, is the one that makes r positive, and its parts' signs follow that.", "A field E changes the refractive index n by −n³rE/2.", "The remaining notes are on the crystal's structure and ground state.", "The gap in r²SCAN is typically 20 to 30% too narrow, by our tests."], "values": {"largest_r_pm_per_V": 0.71, "largest_n3r_pm_per_V": 6.73, "largest_n3r_over_the_permittivity_along_the_field_pm_per_V": 0.43, "of_the_largest_r": {"light_polarised": "along c", "field": "along c", "electrons_part_pm_per_V": 0.86, "ions_part_pm_per_V": -0.15, "clamped_permittivity_along_the_field": 15.5, "vibrations_that_give_most": [{"frequency_cm-1": 194, "part_pm_per_V": 0.7, "kinetic_energy": "47% on S, 22% on F and 22% on La"}, {"frequency_cm-1": 186, "part_pm_per_V": -0.58, "kinetic_energy": "63% on Y and 35% on La"}, {"frequency_cm-1": 352, "part_pm_per_V": -0.25, "kinetic_energy": "65% on F and 35% on S"}]}, "r_pm_per_V": {"r33": -0.71, "r51": 0.13, "r13": 0.06}, "electrons_parts_pm_per_V": {"r33": -0.86, "r51": -0.24, "r13": -0.19}, "ions_parts_pm_per_V": {"r33": 0.15, "r51": 0.37, "r13": 0.25}, "refractive_indices_for_light_polarised": {"across c": 2.382, "along c": 2.119}}, "structure": {"cell": {"a": 3.919, "c": 6.918}, "sites": [["La", "1a", 0, 0, 0], ["Y", "1b", 0.5, 0.5, 0.4581], ["S", "1a", 0, 0, 0.5713], ["S", "1b", 0.5, 0.5, 0.8659], ["F", "2c", 0.5, 0, 0.2359]], "relaxed_in": "r²SCAN", "starting_structure": "a calculated one from the Open Quantum Materials Database"}, "ground_state": {"method": "r²SCAN", "program": "dft", "energy_above_hull_meV_per_atom": 32, "magnetic_order": "none"}, "notes_on_the_results": {"notes": ["The electrons' response keeps r²SCAN's own gap, which is about 1.8 eV on its k-mesh, though a mesh can miss the band edges. The cell is clamped, as above its acoustic resonances, so the part that a piezoelectric strain adds is left out.", "The product n³r is largest for about the same light and field as r.", "The ratio of n³r to the clamped permittivity along the field is largest for about the same light and field as r."]}, "run_times": {"this_property": ["r²SCAN DFPT Raman tensors and χ⁽²⁾ with their ground state (6 atoms, 144 k-points, 405-point k-mesh for the density and further k-points of its own for the field's response): 45 s on 16 vCPUs (Intel Xeon).", "r²SCAN DFPT Γ-point phonons, permittivity and Born charges with their ground state (6 atoms, 128 k-points, further k-points of its own for the field's response): 78 s on 4 vCPUs (Intel Xeon).", "Together these used 17 vCPU-minutes."]}}